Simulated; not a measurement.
{"formula": "WO3", "space_group": "P2_12_12_1", "property": "second-order optical susceptibility", "method": {"name": "r²SCAN perturbation theory to third order, for the electrons at low frequency with the ions held", "program": "The DFT code, with our own scripts for the figures over directions", "known_error": "In our tests on 17 crystals with gaps over 1.5 eV in r²SCAN, a main entry was typically 15% from the one measured with infrared light and at worst 3 times it, in NaNO₂, and small entries were far rougher."}, "notes": ["The response has local fields but no excitons, and keeps r²SCAN's own gap, which is about 2.2 eV on its k-mesh, though a mesh can miss the band edges.", "d is half of χ⁽²⁾, in Voigt's notation with x, y and z along a, b and c. Symmetry, and Kleinman's at low frequency, gives the entries that aren't listed, and all change sign in the inverted crystal.", "A powder's d is Kurtz and Perry's root mean square over orientations, which ignores phase matching. The largest d is a size, without its sign.", "Miller's ratio is the powder's d over the cube of the mean linear susceptibility.", "The values leave out spin–orbit coupling.", "The remaining notes are on the crystal's structure and ground state.", "The gap in r²SCAN is typically 20 to 30% too narrow, by our tests."], "values": {"powder_d_pm_per_V": 0.25, "largest_d_with_pump_and_harmonic_polarised_alike_pm_per_V": 0.34, "light_polarised_for_that_d": "at θ = 55° from z and φ = 45° from x", "d_pm_per_V": {"d14": -0.29}, "refractive_indices_for_light_polarised": {"along a": 2.345, "along b": 2.44, "along c": 2.14}, "miller_ratio_pm_per_V": 0.003}, "measured": ["Measured on WO3 (P21/c): refractive index 2.5 (single crystal, 298 K, mean of principal indices, modified Chaulnes method).", "Measured on WO3 (P21/c): refractive index 2.3."], "structure": {"cell": {"a": 5.196, "b": 5.287, "c": 7.736}, "sites": [["W", "4a", 0.2348, 0.0028, 0.0361], ["O", "4a", 0.0364, 0.2873, 0.0329], ["O", "4a", 0.0306, 0.2789, 0.467], ["O", "4a", 0.1845, 0.0078, 0.7559]], "relaxed_in": "r²SCAN", "starting_structure": "a calculated one from the Alexandria database"}, "ground_state": {"method": "r²SCAN", "program": "dft", "energy_above_hull_meV_per_atom": 0, "magnetic_order": "none"}, "run_times": {"this_property": ["r²SCAN DFPT Raman tensors and χ⁽²⁾ with their ground state (16 atoms, 75 k-points, 144-point k-mesh for the density and further k-points of its own for the field's response): 3.3 min on 16 vCPUs (AMD EPYC)."]}}